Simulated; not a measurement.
{"formula": "KTiS2", "space_group": "R3m", "property": "Bader charges", "method": {"name": "r²SCAN, with Bader's analysis of the density", "program": "our DFT code", "known_error": "In our tests on over 100 crystals, our DFT code's and VASP's mean charges of an element differed by 0.01 e in the median, and by about 0.3 e at most, in perchlorates, where our DFT code's match a calculation with all the electrons."}, "notes": ["A Bader charge is not an oxidation state: in a salt it's usually smaller, and in an alloy it also counts how the atoms share the space.", "Our own script averages the atoms' charges, and gives any maximum of the density on a bond between two like atoms of a non-metal or metalloid to those atoms.", "Electrons between the atoms, as in an electride, count as an atom's unless the density has a maximum there.", "The remaining notes are on the crystal's structure and ground state.", "A real form can lie above another if it is made at high pressure or temperature. DFT can also misrank two forms, as r²SCAN puts rutile above anatase, and hcp Co above bcc.", "Without a U, r²SCAN can turn an insulating sulfide or selenide with moments into a metal, as r²SCAN did GaV₄S₈ in our tests, though most such metals had no gap in HSE06 either.", "r²SCAN can give a metal moments that are too large, or that the real one lacks, and can choose the wrong order."], "caution": "The crystal's structure or ground state is in some doubt; see the notes after the results.", "values": {"mean_charges_e": {"K": 0.79, "Ti": 1.74, "S": -1.26}, "mean_basin_volumes_Å3": {"K": 19.8, "Ti": 9.9, "S": 27.2}}, "structure": {"cell": {"a": 3.639, "c": 22.005}, "sites": [["K", "3a", 0, 0, 0], ["Ti", "3a", 0, 0, 0.1689], ["S", "3a", 0, 0, 0.5646], ["S", "3a", 0, 0, 0.7725]], "relaxed_in": "r²SCAN", "starting_structure": "a calculated one from the Materials Project"}, "ground_state": {"method": "r²SCAN", "program": "our DFT code", "energy_above_hull_meV_per_atom": 48, "magnetic_order": "ferromagnetic", "kind_of_order_is_decided_in_this_method": false}, "notes_on_the_results": {"notes": ["The remaining notes are on the crystal's structure and ground state.", "Another structure of this formula, one from the Materials Project in space group R-3m, lies 14 meV per atom below the crystal.", "The magnetic order is undecided, since the lowest states are too close to rank with confidence.", "The Ti ions lie on a symmetry axis and, by a rough count from the net moment, may have their d level partly filled, and no run started from a Jahn–Teller distortion that alternates from ion to ion. So r²SCAN could have missed a gap that needs such a distortion, or an order of the orbitals or charges."]}, "run_times": {"this_property": ["Our DFT code, r²SCAN single point with Bader charges (4 atoms, 3,136 k-points, spin-polarised): 31 s on 16 vCPUs (AMD EPYC)."]}}